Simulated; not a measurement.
{"material": "TiRe on β-Ga₂O₃(100)", "family": "contacts to zinc oxide and gallium oxide", "design": {"semiconductor": "beta-Ga2O3", "face": "(100)", "contact": "TiRe"}, "name": "TiRe on β-Ga₂O₃(100)", "semiconductor": "beta-Ga2O3", "semiconductor_face": "(100)", "contact": "TiRe", "contact_structure": "relaxed from COD 1523516", "contact_space_group": "Pm-3m", "spin": "none, so any magnetic order is left out", "terminating_element": null, "segregated_element": null, "method": "Periodic cells of alternating semiconductor and contact, each with two interfaces and its own orientation of the contact, which takes the strain. The learned potential PET-MAD chose each cell's endings and arrangement. The DFT code then relaxed all but the semiconductor's middle in r²SCAN (PAW, 480 eV). A barrier joins r²SCAN's Fermi level to the bulk's HSE06 band edges through the electrostatic potential in that middle. It and the interface energy are means of the cell's two interfaces. The interface energy is against the bulk semiconductor and the strained contact, whose strain energy is the learned potential's, at the chemical potentials given, which are in the middle of any range that is left free, and against the pure element for any added atoms. That with no reservoir has each cell at the potentials that favour it least, of those that the two crystals allow. A relaxation has settled once its forces are under 0.12 eV/Å and the next step promises under 0.03 eV, or once they are under 0.35 eV/Å and two steps have gained under 0.03 eV.", "check_against_measurements": {"summary": "This method failed its comparison with measurements on such contacts. Against published electron barriers of 28 contacts on ZnO and β-Ga₂O₃, it was 0.57 eV off (root mean square), and 0.28 eV too low on average. The difference between two contacts was 0.75 eV off, which is worse than the 0.25 eV of predicting none, as it makes barriers vary with the metal far more than measured ones do. Compounds and interface energies are unchecked. That comparison came before the search was made to favour stoichiometric faces, and a rerun of most of its cases was still worse than predicting none. The calculated gaps of ZnO and β-Ga₂O₃ are only 2.50 and 4.19 eV, against a measured 3.35 (as quoted in Allen's thesis, University of Canterbury, 2008) and 4.88 (as quoted by Mock et al., Physical Review B 96, 245205, 2017), so hole barriers are probably too low. So these values are this method's, and aren't known to be a real contact's.", "properties": {}}, "notes": ["every interface is clean and at 0 K; the search lets the outer 3 to 4 Å of each crystal mix, which for a reactive metal can take up most or all of the contact, as that may be only 11 Å thick", "the search is short and can miss the lowest arrangement, and the barriers have no image lowering or band bending", "the k-mesh is shifted to leave out the zone's centre, so states at a band's very edge aren't sampled; a negative barrier means that the Fermi level lies in the band, and its size is rough", "in choosing the cells, any more or less O than a stoichiometric face has was priced at whichever end of the semiconductor's range of chemical potentials favours it least"], "caution": "Some of these results are doubtful; see the notes after them.", "electron_barrier_eV": 0.71, "hole_barrier_eV": 3.47, "hse06_band_gap_eV": 4.19, "interface_energy_J_per_m2": -2.98, "interface_energy_with_no_reservoir_J_per_m2": -0.11, "values_are": "means over the cells", "cells_without_a_result": 0, "barrier_standard_error_eV": 1.44, "barrier_standard_error_is": "from the difference between a cell's two interfaces", "chemical_potentials_against_the_elements_eV": {"Ga": -2.61, "O": -1.74, "Ti": -0.44, "Re": -0.44}, "cells": [{"contact_face": "(100)", "contact_strains_percent": [-2.1, -6.4], "area_angstrom2": 35.3, "formula": "Ga30O51Re16Ti21", "electron_barrier_eV": 0.71, "hole_barrier_eV": 3.47, "interface_energy_J_per_m2": -2.98, "rough_electron_barriers_at_the_semiconductors_upper_and_lower_faces_from_the_field_in_its_middle_eV": [-0.73, 2.15], "k_mesh": [6, 4, 1], "largest_force_eV_per_angstrom": 0.086, "relaxation_settled": true, "thickest_mixed_layer_angstrom": 1.6, "contact_atoms": 37, "contact_atoms_over_3.6_angstrom_from_the_semiconductors": 21, "structure_from_the_learned_potential": {"lattice_angstrom": [[0.0, 5.808, 0.0], [-6.077, 0.0, 0.0], [1.521, 1.415, 39.186]], "species": ["Ti", "Ti", "Ti", "Ti", "Re", "Re", "Re", "Re", "Ti", "Ti", "Ti", "Ti", "O", "O", "O", "O", "O", "O", "Ga", "Ga", "Ga", "O", "O", "O", "O", "Ga", "Ga", "Ga", "Ga", "O", "O", "O", "O", "O", "O", "O", "O", "Ga", "Ga", "Ga", "Ga", "O", "O", "O", "O", "Ga", "Ga", "Ga", "Ga", "O", "O", "O", "O", "O", "O", "O", "O", "Ga", "Ga", "Ga", "Ga", "O", "O", "O", "O", "Ga", "Ga", "Ga", "Ga", "O", "O", "O", "O", "O", "O", "O", "O", "Ga", "Ga", "Ga", "Ga", "O", "O", "O", "O", "Ga", "Ga", "O", "O", "O", "O", "Ti", "Ga", "O", "Ti", "Ti", "Ti", "Ti", "Re", "Re", "Re", "Re", "Ti", "Ti", "Ti", "Ti", "Re", "Re", "Re", "Re", "Ti", "Ti", "Ti", "Ti", "Re", "Re", "Re", "Re"], "cartesian_positions_angstrom": [[-4.555, 1.519, -16.412], [-1.512, 1.519, -16.412], [-1.512, 4.39, -16.411], [-4.555, 4.39, -16.41], [-3.035, 0.049, -14.932], [-6.073, 0.048, -14.878], [-6.072, 2.953, -14.678], [-3.034, 2.953, -14.658], [-4.549, 1.443, -13.052], [-1.52, 1.443, -13.051], [-1.522, 4.46, -13.046], [-4.55, 4.46, -13.044], [-3.035, 0.047, -12.856], [-6.072, 0.046, -12.735], [-1.679, 1.605, -11.158], [-4.394, 1.606, -11.157], [-1.681, 4.309, -11.148], [-4.391, 4.311, -11.146], [-3.038, 2.956, -10.669], [-4.546, 0.06, -10.062], [-1.525, 0.058, -10.063], [-6.074, 0.035, -9.089], [-3.035, 0.077, -9.03], [-0.0, 2.868, -8.862], [-3.038, 2.925, -8.844], [-4.617, 2.944, -7.842], [-1.458, 2.943, -7.84], [0.001, 5.766, -7.052], [-3.038, 5.764, -7.032], [-4.553, 4.573, -6.99], [-1.521, 4.573, -6.989], [-4.547, 1.337, -6.876], [-1.529, 1.336, -6.875], [-3.038, 0.158, -5.036], [0.001, 0.157, -5.047], [-3.038, 2.77, -4.931], [0.0, 2.77, -4.931], [-1.519, 1.561, -4.864], [-4.557, 1.561, -4.864], [-3.038, 4.38, -4.054], [0.0, 4.38, -4.054], [-1.519, 4.423, -3.02], [-4.557, 4.423, -3.02], [-1.519, 1.426, -2.931], [-4.557, 1.426, -2.931], [0.0, 1.469, -1.897], [-3.038, 1.469, -1.897], [-1.519, 4.288, -1.087], [-4.557, 4.288, -1.087], [0.0, 3.079, -1.02], [-3.038, 3.079, -1.02], [0.0, 5.69, -0.913], [-3.038, 5.69, -0.913], [-1.519, 4.504, 0.913], [-4.557, 4.504, 0.913], [-1.519, 1.308, 1.02], [-4.557, 1.308, 1.02], [0.0, 0.099, 1.087], [-3.038, 0.099, 1.087], [-1.519, 2.918, 1.897], [-4.557, 2.918, 1.897], [0.0, 2.961, 2.931], [-3.038, 2.961, 2.931], [0.0, 5.772, 3.02], [-3.038, 5.772, 3.02], [-4.557, 0.006, 4.054], [-1.519, 0.006, 4.054], [0.0, 2.826, 4.864], [-3.038, 2.826, 4.864], [-4.557, 1.616, 4.931], [-1.519, 1.616, 4.931], [-4.557, 4.24, 5.083], [-1.518, 4.238, 5.076], [-0.008, 3.05, 6.925], [-3.03, 3.051, 6.925], [-0.007, 5.677, 7.056], [-3.032, 5.677, 7.056], [-4.559, 4.47, 7.019], [-1.52, 4.46, 7.017], [-0.013, 1.483, 7.926], [-3.021, 1.483, 7.925], [-4.558, 4.334, 8.976], [-4.556, 1.496, 8.988], [-1.52, 4.333, 8.992], [-1.518, 1.492, 9.054], [-6.073, 4.375, 9.952], [-3.044, 4.374, 9.953], [-3.057, 0.112, 10.989], [-6.053, 0.111, 10.99], [-3.057, 2.833, 11.008], [-6.056, 2.834, 11.009], [-4.556, 1.475, 11.014], [-1.516, 1.475, 11.04], [-4.555, 4.378, 12.698], [-3.077, 5.784, 13.075], [-6.029, 5.784, 13.078], [-3.081, 2.97, 13.084], [-6.03, 2.972, 13.085], [-4.553, 1.471, 14.578], [-1.515, 1.471, 14.605], [-1.514, 4.376, 14.616], [-4.553, 4.376, 14.825], [-0.004, 2.913, 16.312], [-3.024, 5.837, 16.312], [-3.024, 2.912, 16.313], [-0.005, 5.837, 16.313], [-1.514, 1.468, 17.916], [-4.552, 1.468, 17.921], [-1.514, 4.372, 17.925], [-4.553, 4.372, 17.914], [-6.07, 5.825, 19.538], [-3.033, 5.825, 19.538], [-6.07, 2.918, 19.538], [-3.032, 2.918, 19.538], [-1.513, 1.465, 21.165], [-4.552, 1.465, 21.164], [-1.513, 4.369, 21.149], [-4.551, 4.369, 21.148]]}, "structure_relaxed_in_r2scan": {"lattice_angstrom": [[0.0, 5.808, 0.0], [-6.077, 0.0, 0.0], [1.522, 1.417, 39.323]], "species": ["Ti", "Ti", "Ti", "Ti", "Re", "Re", "Re", "Re", "Ti", "Ti", "Ti", "Ti", "O", "O", "O", "O", "O", "O", "Ga", "Ga", "Ga", "O", "O", "O", "O", "Ga", "Ga", "Ga", "Ga", "O", "O", "O", "O", "O", "O", "O", "O", "Ga", "Ga", "Ga", "Ga", "O", "O", "O", "O", "Ga", "Ga", "Ga", "Ga", "O", "O", "O", "O", "O", "O", "O", "O", "Ga", "Ga", "Ga", "Ga", "O", "O", "O", "O", "Ga", "Ga", "Ga", "Ga", "O", "O", "O", "O", "O", "O", "O", "O", "Ga", "Ga", "Ga", "Ga", "O", "O", "O", "O", "Ga", "Ga", "O", "O", "O", "O", "Ti", "Ga", "O", "Ti", "Ti", "Ti", "Ti", "Re", "Re", "Re", "Re", "Ti", "Ti", "Ti", "Ti", "Re", "Re", "Re", "Re", "Ti", "Ti", "Ti", "Ti", "Re", "Re", "Re", "Re"], "cartesian_positions_angstrom": [[-4.561, 1.522, -16.465], [-1.513, 1.522, -16.465], [-1.514, 4.376, -16.466], [-4.56, 4.376, -16.466], [-3.037, 0.042, -14.958], [-6.076, 0.044, -14.902], [-6.075, 2.949, -14.656], [-3.037, 2.95, -14.628], [-4.557, 1.447, -13.034], [-1.518, 1.447, -13.033], [-1.517, 4.449, -13.028], [-4.557, 4.449, -13.028], [-3.037, 0.043, -12.863], [-6.076, 0.043, -12.728], [-1.68, 1.586, -11.128], [-4.395, 1.586, -11.129], [-1.681, 4.315, -11.12], [-4.394, 4.315, -11.12], [-3.038, 2.948, -10.67], [-4.546, 0.05, -10.042], [-1.53, 0.05, -10.042], [-6.076, 0.04, -9.053], [-3.038, 0.067, -8.992], [-0.0, 2.89, -8.85], [-3.038, 2.924, -8.828], [-4.615, 2.946, -7.836], [-1.461, 2.946, -7.836], [-0.0, 5.761, -7.051], [-3.038, 5.762, -7.028], [-4.554, 4.568, -6.953], [-1.523, 4.568, -6.953], [-4.55, 1.336, -6.856], [-1.527, 1.337, -6.856], [-3.038, 0.168, -5.006], [0.0, 0.167, -5.016], [-3.038, 2.77, -4.931], [0.0, 2.77, -4.931], [-1.519, 1.561, -4.864], [-4.557, 1.561, -4.864], [-3.038, 4.38, -4.054], [0.0, 4.38, -4.054], [-1.519, 4.423, -3.02], [-4.557, 4.423, -3.02], [-1.519, 1.426, -2.931], [-4.557, 1.426, -2.931], [0.0, 1.469, -1.897], [-3.038, 1.469, -1.897], [-1.519, 4.288, -1.087], [-4.557, 4.288, -1.087], [0.0, 3.079, -1.02], [-3.038, 3.079, -1.02], [0.0, 5.69, -0.913], [-3.038, 5.69, -0.913], [-1.519, 4.504, 0.913], [-4.557, 4.504, 0.913], [-1.519, 1.308, 1.02], [-4.557, 1.308, 1.02], [0.0, 0.099, 1.087], [-3.038, 0.099, 1.087], [-1.519, 2.918, 1.897], [-4.557, 2.918, 1.897], [0.0, 2.961, 2.931], [-3.038, 2.961, 2.931], [0.0, 5.772, 3.02], [-3.038, 5.772, 3.02], [-4.557, 0.006, 4.054], [-1.519, 0.006, 4.054], [0.0, 2.826, 4.864], [-3.038, 2.826, 4.864], [-4.557, 1.616, 4.931], [-1.519, 1.616, 4.931], [-4.557, 4.233, 5.06], [-1.519, 4.232, 5.057], [-0.003, 3.049, 6.896], [-3.034, 3.049, 6.896], [-0.001, 5.671, 7.01], [-3.035, 5.671, 7.01], [-4.556, 4.462, 7.021], [-1.518, 4.46, 7.018], [0.003, 1.472, 7.9], [-3.039, 1.472, 7.9], [-4.556, 4.338, 8.97], [-4.556, 1.49, 8.95], [-1.518, 4.334, 8.964], [-1.518, 1.485, 8.972], [-6.078, 4.366, 9.962], [-3.034, 4.366, 9.962], [-3.017, 0.114, 10.978], [-6.095, 0.114, 10.978], [-3.017, 2.817, 10.992], [-6.095, 2.817, 10.992], [-4.556, 1.467, 11.026], [-1.518, 1.468, 10.934], [-4.555, 4.372, 12.642], [-3.067, 5.777, 13.083], [-6.044, 5.777, 13.083], [-3.068, 2.964, 13.088], [-6.043, 2.964, 13.088], [-4.554, 1.466, 14.558], [-1.516, 1.466, 14.526], [-1.516, 4.371, 14.6], [-4.554, 4.371, 14.789], [-0.011, 2.9, 16.269], [-3.021, 5.841, 16.268], [-3.02, 2.9, 16.269], [-0.01, 5.841, 16.268], [-1.516, 1.464, 17.932], [-4.554, 1.467, 17.91], [-1.516, 4.371, 17.91], [-4.553, 4.368, 17.902], [-6.071, 5.827, 19.562], [-3.036, 5.827, 19.562], [-6.071, 2.911, 19.562], [-3.037, 2.911, 19.563], [-1.516, 1.466, 21.222], [-4.554, 1.462, 21.213], [-1.514, 4.364, 21.172], [-4.554, 4.369, 21.187]]}}], "notes_on_the_results": {"notes": ["in cell 1 one or more of the contact's atoms have at least four O neighbours, as in their oxide, which the mixed layer's thickness can miss; the barrier is that of this reacted interface", "in cell 1 the two interfaces together hold much more O than the semiconductor's formula gives, as the search could add and remove atoms; a real contact with less O to draw on could have another barrier", "at electron barriers under 0.31 eV the Fermi level is inside r²SCAN's own conduction band, whose electrons may hold the barrier up", "in its cell the two crystals have mixed, so the interface isn't abrupt: the barrier there is that of the mixed layer found, and not of the contact's own crystal and face, and the interface energy includes the heat of that reaction, as far as this thin cell and short search let it go", "the search could add or remove atoms at the chemical potentials given, as if from a reservoir, and the interface energy includes what that gained; had the two crystals been their only source, with pure elements left over, the same cells would give −0.11 J/m², or less if those elements reacted in turn", "the valence edge is the highest level on the k-mesh, without spin–orbit coupling, so the gap and the hole barrier may be a little over this method's converged values"]}, "run_times": ["structure search with the learned potential PET-MAD, 2 runs (118 to 180 atoms): 753 to 898 s each on 16 vCPUs (AMD EPYC).", "r²SCAN relaxation (118 atoms): 181 s on 16 vCPUs (Intel Xeon).", "r²SCAN single point (118 atoms): 882 s on 16 vCPUs (Intel Xeon)."]}